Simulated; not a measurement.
{"formula": "In2SnO5", "space_group": "Cmcm", "property": "Seebeck coefficient against doping and temperature", "of": {"carriers": "holes"}, "method": {"name": "Boltzmann equation at a constant relaxation time, on HSE06's bands with spin–orbit coupling, as our own script fitted them to its levels and r²SCAN's", "program": "The DFT code and BoltzTraP2 26.3.1", "known_error": "In our only tests with gaps over 1 eV in r²SCAN, on three oxides and TiCoSb, whose gaps reach 2.2 eV, it fell short of all 14 measured coefficients, typically by a third. Our checks add no k-points between the lines that a note describes, so a value can occasionally be off by several times what they show, above all where many bands cross near an edge, as in a supercell."}, "notes": ["Each mass is that of one parabolic band with as many holes and the same conductivity or Seebeck coefficient.", "The values without an axis are for grains of all orientations side by side.", "While one sign of carrier conducts, the coefficient depends on how the relaxation time changes with energy, and not on its length. The second set of values has scattering in proportion to the density of states, which in doped crystals missed measurements by more, nearly always falling short, and sometimes had the wrong sign.", "Doping only moves the Fermi level in the static crystal's bands, which is crude at 10²¹ per cm³. Phonon drag and polarons are left out, and whether the crystal can be so doped or so heated isn't calculated.", "The remaining notes are on the crystal's structure and ground state.", "The gap of an oxide of Zn, Cd, In or tetravalent Sn in r²SCAN is often half the real one."], "caution": "Some of these results are doubtful; see the notes after them.", "structure": {"cell": {"a": 4.019, "b": 10.726, "c": 10.5}, "sites": [["Sn", "4c", 0, 0.182, 0.25], ["In", "8f", 0, 0.1379, 0.5668], ["O", "4c", 0, 0.7451, 0.25], ["O", "8f", 0, 0.0503, 0.1158], ["O", "8f", 0, 0.2995, 0.0866]], "relaxed_in": "r²SCAN", "starting_structure": "a guess, made by putting other elements into a known structure and scaling its cell"}, "values": {"net_doping_per_cm3": [1e+18, 1e+19, 1e+20, 1e+21], "seebeck_coefficient_microvolt_per_K": {"300 K": [685, 487, 291, 111], "600 K": [771, 573, 375, 186], "900 K": [820, 621, 423, 229]}, "seebeck_coefficient_with_scattering_by_density_of_states_microvolt_per_K": {"300 K": [633, 435, 242, 59], "600 K": [713, 515, 317, 126], "900 K": [764, 566, 368, 174]}, "seebeck_coefficient_by_axis_microvolt_per_K": {"a": {"300 K": [661, 463, 268, 96], "600 K": [780, 582, 386, 210], "900 K": [872, 673, 476, 290]}, "b": {"300 K": [710, 512, 316, 142], "600 K": [808, 609, 412, 221], "900 K": [852, 653, 455, 259]}, "c": {"300 K": [685, 487, 290, 108], "600 K": [765, 567, 369, 179], "900 K": [809, 611, 413, 218]}}, "conductivity_over_relaxation_time_1e18_per_ohm_m_s": {"300 K": [0.022, 0.22, 2.1, 18], "600 K": [0.016, 0.16, 1.5, 14], "900 K": [0.012, 0.12, 1.1, 11]}, "conductivity_over_relaxation_time_by_axis_1e18_per_ohm_m_s": {"a": {"300 K": [0.0048, 0.048, 0.46, 3.3], "600 K": [0.0031, 0.031, 0.3, 2.6], "900 K": [0.0026, 0.026, 0.26, 2.5]}, "b": {"300 K": [0.0055, 0.055, 0.55, 5.5], "600 K": [0.0051, 0.051, 0.51, 5.0], "900 K": [0.0045, 0.045, 0.45, 4.3]}, "c": {"300 K": [0.055, 0.55, 5.4, 46], "600 K": [0.038, 0.38, 3.8, 33], "900 K": [0.027, 0.27, 2.7, 25]}}, "fermi_level_below_the_valence_band_top_eV": {"300 K": [-0.14, -0.08, -0.02, 0.07], "600 K": [-0.35, -0.23, -0.11, 0.03], "900 K": [-0.58, -0.4, -0.22, -0.03]}, "conductivity_mass_in_electron_masses": {"300 K": [1.3, 1.3, 1.3, 1.5], "600 K": [1.8, 1.8, 1.8, 2.1], "900 K": [2.4, 2.4, 2.5, 2.7]}, "seebeck_mass_in_electron_masses": {"300 K": [4.4, 4.4, 4.4, 4.1], "600 K": [4.3, 4.3, 4.3, 4.2], "900 K": [4.2, 4.2, 4.2, 4.1]}, "highest_power_factor_over_relaxation_time_1e10_W_per_m_K2_s": {"300 K": 26, "600 K": 47, "900 K": 55}, "doping_at_that_power_factor_per_cm3": {"300 K": 5e+20, "600 K": 1e+21, "900 K": 1e+21}, "seebeck_coefficient_at_that_power_factor_microvolt_per_K": {"300 K": 166, "600 K": 186, "900 K": 229}, "gap_of_these_bands_eV": 2.92}, "ground_state": {"method": "r²SCAN", "program": "dft", "energy_above_hull_meV_per_atom": 58, "magnetic_order": "none"}, "notes_on_the_results": {"notes": ["The bands are r²SCAN's, corrected by a fit to HSE06's own levels at 53 k-points. Near the edges the fit misses a point that is left out of it by about 11 meV, on average.", "The bands have a gap of 2.92 eV, against a gap of 1.99 eV in r²SCAN with spin–orbit coupling.", "Within 0.3 eV of their top, the valence bands have maxima at a point near k = (0.41, 0.99, 0) (2 valleys), at a point near k = (0.02, 0.21, 0) (one valley, 0.09 eV lower), at the zone-boundary point k = (0.5, 0.5, 0.5) (2 valleys, 0.20 eV lower) and at a point near k = (0.41, 0.07, 0) (2 valleys, 0.26 eV lower). Here k is in the reciprocal axes of the conventional cell. Valleys with a barrier of under 15 meV between them count as one. Where two bands cross, the interpolation can make the crossing look like a valley.", "The sums count the calculated bands' states within 1.2 eV of the band edges, with BoltzTraP2's limit on the Fermi function's argument (fd._FD_XMAX) set to 60. For the second set, our script finds the mean squared velocity at each energy in bins of 0.005 meV, on up to eight randomly shifted k-meshes.", "BoltzTraP2 interpolated the bands from 1,011 k-points that symmetry leaves distinct, and misses further points near the edges by about 2 meV. The crystal's lattice planes lie up to 10.5 Å apart, so each k-point near a band edge was put on a line of 12 across the zone, at right angles to those planes. As a check, the sums were repeated with lines of half as many, and with a Fourier series that is smoother from one line to the next, each time with other random shifts. That changes the given tables of Seebeck coefficients and conductivities by 2% or less, with a coefficient's size taken as at least 86 μV/K and at most 500.", "The highest power factor is sought among the dopings of 10¹⁷ to 10²¹ per cm³ that give the coefficient the carriers' own sign, and leave the Fermi level within 0.5 eV of the gap. At 600 and 900 K it is still rising at one of those limits."]}, "run_times": {"this_property": ["r²SCAN+SOC single point with band energies, 8 runs (16 atoms, 48 k-points): from 9 s (bands at 11 k-points) to 38 s (bands at 87 k-points) on 16 vCPUs (AMD EPYC), summing to 3.1 min.", "Gaussian-process model of a hybrid's correction to the bands, 4 runs: 3 to 5 s each on 4 vCPUs (AMD EPYC), summing to 14 s.", "HSE06+SOC single point with band energies, 4 runs (16 atoms, 24 k-points, light settings): from 84 s (bands at 9 k-points) to 1.8 min (bands at 12 k-points) on 16 vCPUs (AMD EPYC), summing to 6.7 min.", "r²SCAN+SOC single point with band energies, 6 runs (16 atoms, 48 k-points): from 59 s to 71 s (both of those: bands at 102 k-points) on 16 vCPUs (Intel Xeon), summing to 6.5 min.", "BoltzTraP2, band interpolation and Boltzmann transport, 3 runs (16 atoms, 14 bands): from 16 s (1,011 irreducible k-points) to 25 s (882 irreducible k-points) on 4 vCPUs (AMD EPYC), summing to 61 s.", "BoltzTraP2, band interpolation and search for valleys (16 atoms, 14 bands, 408 irreducible k-points): 4 s on 4 vCPUs (AMD EPYC).", "Together these used 4.4 vCPU-hours."]}}